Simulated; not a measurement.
{"formula": "HfZr3C2S2", "space_group": "P3m1", "property": "plasma frequency and Fermi velocity", "method": {"name": "r²SCAN", "program": "The DFT code and BoltzTraP2 26.3.1", "known_error": "In our tests on 28 metals, its plasma frequencies missed the measured ones by 13% in the median and were mostly too high, most of all in the magnets Fe and FeSn, at 1.7 and 2.6 times the measured."}, "notes": ["BoltzTraP2 interpolated the bands from 558 irreducible k-points. The sums over the Fermi surface are at 300 K, without spin–orbit coupling. The plasma frequency is Drude's, unscreened. All electrons are taken to have one mean free path λ, which isn't calculated. Correlations that make electrons heavier are left out."], "structure": {"cell": {"a": 3.415, "c": 12.159}, "sites": [["Hf", "1a", 0, 0, 0], ["Zr", "1a", 0, 0, 0.299], ["Zr", "1b", "1/3", "2/3", 0.5003], ["Zr", "1b", "1/3", "2/3", 0.8008], ["C", "1c", "2/3", "1/3", 0.3993], ["C", "1c", "2/3", "1/3", 0.9046], ["S", "1a", 0, 0, 0.6509], ["S", "1b", "1/3", "2/3", 0.1469]], "relaxed_in": "r²SCAN", "starting_structure": "a calculated one from the Open Quantum Materials Database"}, "values": {"plasma_frequency_eV": 3.25, "rms_fermi_velocity_1e5_m_per_s": 6.12, "resistivity_times_mean_free_path_1e-16_ohm_m2": 30.6, "lowest_plasma_frequency_eV": 2.46, "highest_plasma_frequency_eV": 3.58, "resistivity_times_mean_free_path_along_best_axis_1e-16_ohm_m2": 25.6, "resistivity_times_mean_free_path_along_worst_axis_1e-16_ohm_m2": 50.5}, "ground_state": {"method": "r²SCAN", "program": "dft", "energy_above_hull_meV_per_atom": 0, "magnetic_order": "none"}, "notes_on_the_results": {"notes": ["The plasma frequency is 3.58 eV in the ab plane and 2.46 along c, with a root mean square of 3.25. On their own k-mesh, these sums have 0.17 states per eV and atom at the Fermi level.", "The resistivity times λ is 25.6 × 10⁻¹⁶ Ω m² in the ab plane and 50.5 along c, with a harmonic mean of 30.6."]}, "run_times": {"this_property": ["r²SCAN single point with band energies (8 atoms, 450 k-points, bands at 88 k-points): 19 s on 4 vCPUs (AMD EPYC).", "r²SCAN single point with band energies, 4 runs (8 atoms, 450 k-points): from 12 s (bands at 220 k-points) to 20 s (bands at 558 k-points) on 16 vCPUs (AMD EPYC), summing to 65 s.", "BoltzTraP2, band interpolation and Boltzmann transport, 3 runs (8 atoms, 6 bands): from 7 s (88 irreducible k-points) to 8 s (558 irreducible k-points) on 4 vCPUs (AMD EPYC), summing to 23 s.", "Together these used 20 vCPU-minutes."]}}